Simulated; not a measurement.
{"formula": "LaMg2Ga", "space_group": "Cmcm", "property": "orbital make-up of the electronic states", "method": {"name": "r²SCAN, with Löwdin's projections of the states", "program": "our DFT code", "known_error": "In our tests on 61 crystals, our DFT code and VASP agreed within 0.05 eV on a centre and 1 point on a share nine times in ten, but another choice of orbitals often changes a share by 10 to 60% of itself, and typically moves a centre by 0.1 eV, or by 0.3 for an early metal's d and 0.7 for a metal's p."}, "notes": ["Our DFT code projects the states on free atoms' orbitals, made orthogonal by Löwdin's method, and our own script averages over energy, so counts and shares are approximate.", "A shell's centre is the mean energy of the middle 80% of its filled states, over all its element's atoms, and its marks are the means around their 10% and 90% points. Its count includes its share of the bonds, so a formally empty shell has one too.", "Energies are from the Fermi level, and states are counted down to −12 eV, or −17 for La 5d, Ga 4s and Ga 4p. A shell may have gaps between its marks, so its centre is a mean and needn't be a level. Weight in a distant band can pull a mark far out, and the centre too.", "Densities of states are of both spins, and are converged to about 5%, except beside narrow peaks and in dips. Those at the Fermi level are averaged over about 0.1 eV, so beside a steep edge they take in its tail.", "The rest of the states lies in shells that aren't named, such as most elements' outer s, or in no orbital, as between the atoms. Most metals' empty p shells aren't projected on, so their neighbours' counts and shares take in part of that weight.", "The d shell of La is wide enough to take in part of the neighbours' states, so its weight in the filled states and at the Fermi level can be too high.", "The f shell of La is empty in the free atom, so its count is mixed in from other states, and its weight in the filled states and at the Fermi level depends much on the projection."], "values": {"filled_shells": {"La 5d": {"electrons_per_atom": 2.6, "centre_eV": -1.74, "lower_mark_eV": -4.7, "upper_mark_eV": -0.5}, "La 4f": {"electrons_per_atom": 0.1, "centre_eV": -1.18, "lower_mark_eV": -3.1, "upper_mark_eV": -0.3}, "Ga 4s": {"electrons_per_atom": 1.4, "centre_eV": -6.4, "lower_mark_eV": -7.5, "upper_mark_eV": -3.1}, "Ga 4p": {"electrons_per_atom": 3.3, "centre_eV": -1.95, "lower_mark_eV": -4.0, "upper_mark_eV": -0.7}}, "states_at_the_fermi_level_per_eV_per_atom": 0.26, "mean_states_per_eV_per_atom_in_ranges_from_the_fermi_level": {"−1.5 to 0 eV": 0.6, "−0.3 to 0 eV": 0.23, "0 to 0.3 eV": 0.36, "0 to 1.5 eV": 0.77}, "shares_at_the_fermi_level_percent": {"La 5d": 61, "Ga 4p": 14, "La 4f": 4, "Ga 4s": 1, "the rest": 20}, "states_at_the_fermi_level_per_eV_per_atom_of_its_element": {"La 5d": 0.65, "La 4f": 0.047, "Ga 4s": 0.01, "Ga 4p": 0.14}}, "structure": {"cell": {"a": 4.669, "b": 11.226, "c": 7.521}, "sites": [["La", "4c", 0, 0.0756, 0.25], ["Mg", "8f", 0, 0.3597, 0.0555], ["Ga", "4c", 0, 0.7898, 0.25]], "relaxed_in": "r²SCAN", "starting_structure": "a calculated one from the Alexandria database"}, "ground_state": {"method": "r²SCAN", "program": "our DFT code", "energy_above_hull_meV_per_atom": 48, "magnetic_order": "none"}, "notes_on_the_results": {"notes": ["Within 1.5 eV of the Fermi level the density of states, per eV and atom and averaged over about 0.1 eV, is highest (1.47) at the upper end of that range. Within 1.5 eV of the Fermi level it is lowest (0.23) at −0.05 eV."]}, "run_times": {"this_property": ["Our DFT code, r²SCAN single point with density of states (8 atoms, 320 k-points, 2,025-point k-mesh for the density of states): 24 s on 16 vCPUs (AMD EPYC)."]}}